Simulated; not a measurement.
{"formula": "CsHgBr2F", "space_group": "P2_1/m", "property": "Bader charges", "method": {"name": "r²SCAN+rVV10, with Bader's analysis of the density", "program": "our DFT code", "known_error": "In our tests on over 100 crystals, our DFT code's and VASP's mean charges of an element differed by 0.01 e in the median, and by about 0.3 e at most, in perchlorates, where our DFT code's match a calculation with all the electrons."}, "notes": ["Sites are numbered by element in the order of the structure's list, and are given only where an element's atoms differ by 0.05 e or more.", "A Bader charge is not an oxidation state: in a salt it's usually smaller, and in an alloy it also counts how the atoms share the space.", "Our own script averages the atoms' charges, and gives any maximum of the density on a bond between two like atoms of a non-metal or metalloid to those atoms.", "The values leave out spin–orbit coupling.", "The remaining notes are on the crystal's structure and ground state.", "The gap of a halide in r²SCAN+rVV10 is typically 25 to 35% too narrow, by our tests."], "caution": "The crystal's structure or ground state is in some doubt; see the notes after the results.", "structure": {"cell": {"a": 7.562, "b": 4.749, "c": 8.557, "beta": 103.81}, "sites": [["Cs", "2e", 0.1113, 0.25, 0.3225], ["Hg", "2e", 0.3911, 0.25, 0.7923], ["Br", "2e", 0.6141, 0.25, 0.3906], ["Br", "2e", 0.7143, 0.25, 0.9612], ["F", "2e", 0.1048, 0.25, 0.6988]], "relaxed_in": "r²SCAN+rVV10", "starting_structure": "a calculated one from the Alexandria database"}, "values": {"mean_charges_e": {"Cs": 0.88, "Hg": 0.88, "Br": -0.51, "F": -0.74}, "charges_of_unlike_sites_e": {"Br1": -0.56, "Br2": -0.45}, "mean_basin_volumes_Å3": {"Cs": 36.1, "Hg": 22.5, "Br": 36.6, "F": 16.5}}, "ground_state": {"method": "r²SCAN+rVV10", "program": "our DFT code", "energy_above_hull_meV_per_atom": 10, "magnetic_order": "none"}, "notes_on_the_results": {"notes": ["The remaining notes are on the crystal's structure and ground state.", "The crystal's relaxation moved far from the starting structure.", "The crystal's strongest bonds, judged by their lengths, formed layers before its relaxation, and now form a three-dimensional network."]}, "run_times": {"this_property": ["Our DFT code, r²SCAN+rVV10 single point with Bader charges (10 atoms, 140 k-points): 12 s on 16 vCPUs (Intel Xeon)."]}}